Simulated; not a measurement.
{"formula": "Pt2CuGe", "space_group": "Fmmm", "property": "plasma frequency and Fermi velocity", "method": {"name": "r²SCAN", "program": "The DFT code and BoltzTraP2 26.3.1", "known_error": "In our tests on 28 metals, its plasma frequencies missed the measured ones by 13% in the median and were mostly too high, most of all in the magnets Fe and FeSn, at 1.7 and 2.6 times the measured."}, "notes": ["BoltzTraP2 interpolated the bands from 1305 irreducible k-points. The sums over the Fermi surface are at 300 K, without spin–orbit coupling. The plasma frequency is Drude's, unscreened. All electrons are taken to have one mean free path λ, which isn't calculated. Correlations that make electrons heavier are left out."], "values": {"plasma_frequency_eV": 4.88, "rms_fermi_velocity_1e5_m_per_s": 7.11, "resistivity_times_mean_free_path_1e-16_ohm_m2": 15.5, "lowest_plasma_frequency_eV": 4.37, "highest_plasma_frequency_eV": 5.64, "resistivity_times_mean_free_path_along_best_axis_1e-16_ohm_m2": 11.7, "resistivity_times_mean_free_path_along_worst_axis_1e-16_ohm_m2": 19.0}, "structure": {"cell": {"a": 7.328, "b": 7.695, "c": 8.084}, "sites": [["Pt", "8f", 0.25, 0.25, 0.25], ["Pt", "8g", 0.2018, 0, 0], ["Cu", "8h", 0, 0.2982, 0], ["Ge", "8i", 0, 0, 0.2549]], "relaxed_in": "r²SCAN", "starting_structure": "a calculated one from the Alexandria database"}, "ground_state": {"method": "r²SCAN", "program": "dft", "energy_above_hull_meV_per_atom": 78, "magnetic_order": "none"}, "notes_on_the_results": {"notes": ["The plasma frequency is 5.64 eV along a, 4.54 along b and 4.37 along c, with a root mean square of 4.88. On their own k-mesh, these sums have 0.26 states per eV and atom at the Fermi level.", "The resistivity times λ is 11.7 × 10⁻¹⁶ Ω m² along a, 18.1 along b and 19.0 along c, with a harmonic mean of 15.5.", "The remaining notes are on the crystal's structure and ground state.", "The crystal's relaxation began in space group C2/m with 8 atoms in the primitive cell, and ended within 0.03 Å of the higher symmetry of space group Fmmm.", "The crystal lies 78 meV per atom above another structure of this formula, one built by analogy with a form of Pt₂CuB, in space group Cmcm."]}, "run_times": {"this_property": ["r²SCAN single point with band energies, 6 runs (8 atoms, 392 k-points): from 12 s (bands at 320 k-points) to 34 s (bands at 511 k-points) on 16 vCPUs (Intel Xeon), summing to 2.4 min.", "BoltzTraP2, band interpolation and Boltzmann transport, 3 runs (8 atoms): from 10 s (5 bands, 205 irreducible k-points) to 14 s (6 bands, 1,305 irreducible k-points) on 4 vCPUs (AMD EPYC), summing to 36 s.", "Together these used 41 vCPU-minutes."]}}